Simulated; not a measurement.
{"formula": "AgGaS2", "space_group": "Pna2_1", "property": "point defect", "of": {"defect": "interstitial Ag"}, "method": {"name": "HSE06 supercell at one k-point, with the atoms held where r²SCAN left them after a search in PBEsol, and corrected for its size", "program": "VASP 6.6.1, with our DFT code for the band gap and the permittivities, and pydefect 0.10.1 for the correction"}, "notes": ["Charges from +3 to −1 were calculated, in a supercell of 64 atoms whose images lie 12.3 Å apart. There, at one mean-value k-point, away from Γ, VASP relaxed twelve defect structures with PBEsol, and then, with r²SCAN, the best at each charge that the defect held. A relaxation stops, often at its first step in the second functional, once it is predicted to gain under 4 meV more in the first or 8 meV in the second, and that gain is counted. One that runs out of steps may have up to 50 meV left. The size correction (after Kumagai and Oba) uses a static permittivity of 8.7 to 9.1 by axis.", "Where Ag has a partly filled d or f shell, its levels are less sure, since its structures and spins come from semilocal functionals, and a hybrid too can misplace such a shell.", "Only its likeliest places were calculated, so a lower one may have been missed. Only the nearest neighbours are listed, so longer bonds may be left out.", "A shallow level's depth isn't the hybrid's own, since the model takes its mass and permittivity from the study in r²SCAN.", "The remaining notes are on the crystal's structure and ground state.", "r²SCAN puts Cu's and Ag's filled d levels too high, so such a compound's gap is typically 0.6 to 1.1 eV too narrow, and can close."], "caution": "Some of these results are doubtful; see the notes after them.", "structure": {"cell": {"a": 6.631, "b": 8.043, "c": 6.478}, "sites": [["Ag", "4a", 0.0856, 0.1263, 0], ["Ga", "4a", 0.0689, 0.6261, 0.008], ["S", "4a", 0.0589, 0.6083, 0.6545], ["S", "4a", 0.1001, 0.1404, 0.6097]], "relaxed_in": "r²SCAN", "starting_structure": "a guess, made by putting other elements into another crystal's structure, and relaxing or resizing it with learned potentials"}, "values": {"host_band_gap_eV": 2.38, "stable_charges": [1, 0], "transition_levels": [{"charges": "+1/0", "above_valence_band_eV": 2.35, "below_conduction_band_eV": 0.03, "kind": "shallow donor"}]}, "ground_state": {"method": "r²SCAN", "program": "our DFT code", "energy_above_hull_meV_per_atom": 0, "magnetic_order": "none"}, "notes_on_the_results": {"notes": ["VASP then ran HSE06 on two of the defect's structures and on the perfect cell, with the atoms held. Those are the states that were stable in r²SCAN or might become so, with any other spin that lay lowest in PBEsol but that neither of the two could hold, and the hybrid hasn't tested any other charge. The valence-band top is the perfect cell's highest level, moved by r²SCAN's step from its k-point to the true top, and the gap of 2.4 eV is HSE06's by our DFT code.", "As the Fermi level rises through the gap, the defect's charge goes from +1 to 0. (+1/0) is shallow: no deeper state of its electron was found, and a hydrogen-like model with a calculated band mass of 0.19 free-electron masses binds it by roughly 0.033 eV. No negative state was found to be stable in the gap.", "Counting from the valence-band top, the study from r²SCAN's energies, in the same gap, has (+1/0) shallow, about 0.033 eV from the conduction-band bottom by a hydrogen-like model.", "At a charge of +1, it has 3 S at 2.49 to 2.70 Å, 3 Ag at 2.75 to 3.02 Å and 1 Ga at 2.85 Å, and one Ag atom has moved 1.0 Å away from it.", "Another form of this crystal is 3 meV per atom lower, so this one may be unstable to a distortion that this supercell can't hold."], "on_the_method": {"known_error": "This sort of defect wasn't checked systematically, but donors' levels deeper than 0.1 eV were 0.3 eV from measured ones on average, and anion vacancies' 0.5 eV."}}, "run_times": {"this_property": ["Our DFT code, r²SCAN single point (16 atoms, 36 k-points): 17 s on 4 vCPUs (AMD EPYC).", "Our DFT code, HSE06 single point with band energies (16 atoms, 36 k-points, bands at 1 k-point): 1.8 min on 16 vCPUs (AMD EPYC).", "Our DFT code, r²SCAN single point with band energies (16 atoms, 64 k-points, bands at 4 k-points): 21 s on 4 vCPUs (AMD EPYC).", "Our DFT code, r²SCAN DFPT Γ-point phonons, permittivity and Born charges with their ground state (16 atoms, 48 k-points, further k-points of its own for the field's response): 1.9 min on 16 vCPUs (AMD EPYC).", "pydefect, finite-size charge corrections, 15 runs: 2 s each on 4 vCPUs, summing to 30 s.", "Its runs, timed or not, include those on the perfect crystal, and the semilocal search for the defect's structures."]}}